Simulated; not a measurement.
{"formula": "C8H6BCl2N", "space_group": "P-1", "property": "spin–orbit splittings at the band edges", "method": {"name": "r²SCAN with spin–orbit coupling", "program": "dft", "known_error": "In our tests on 11 semiconductors with no atom heavier than tellurium, r²SCAN's split-off energies were typically 5% under the measured ones (in Carrier and Wei, arXiv:cond-mat/0403409), while its gaps are usually too narrow, and its spin splittings have had only one test against measurement (Sakano et al., arXiv:1205.3005)."}, "notes": ["The bands, and so the gap, were made self-consistent with spin–orbit coupling, with no atom moved.", "The crystal has an inversion, which with time reversal keeps every level twofold, so no band's spins are split.", "Coordinates of k are in the reciprocal axes of the conventional cell.", "The remaining notes are on the crystal's structure and ground state.", "In a crystal of molecules, the gap in r²SCAN+rVV10 was typically 35 to 45% narrower than by G₀W₀ in our tests."], "values": {"r²SCAN_gap_without_the_coupling_eV": 3.08, "r²SCAN_gap_with_the_coupling_eV": 3.08, "valence_top_at": "zone-boundary point k = (0, 0.5, 0)", "conduction_bottom_at": "near k = (0, 0.42, −0.29)", "valence_spin_splitting_meV": 0, "valence_spin_splitting_coefficient_α_eV_Å": 0, "conduction_spin_splitting_meV": 0, "conduction_spin_splitting_coefficient_α_eV_Å": 0}, "structure": {"cell": {"a": 7.229, "b": 8.137, "c": 14.331, "alpha": 88.9, "beta": 76.92, "gamma": 88.52}, "sites": [["C", "2i", 0.0378, 0.4149, 0.1601], ["C", "2i", 0.0468, 0.5874, 0.1673], ["C", "2i", 0.1342, 0.3375, 0.0793], ["C", "2i", 0.1455, 0.681, 0.0944], ["C", "2i", 0.1946, 0.1023, 0.3263], ["C", "2i", 0.1863, 0.9289, 0.3314], ["C", "2i", 0.2232, 0.1919, 0.4005], ["C", "2i", 0.2096, 0.8469, 0.412], ["C", "2i", 0.2779, 0.2208, 0.5549], ["C", "2i", 0.2877, 0.8792, 0.5917], ["C", "2i", 0.3059, 0.1597, 0.6395], ["C", "2i", 0.3113, 0.9886, 0.659], ["C", "2i", 0.3378, 0.7188, 0.9401], ["C", "2i", 0.3766, 0.3799, 0.9005], ["C", "2i", 0.44, 0.6629, 0.8548], ["C", "2i", 0.4622, 0.493, 0.8341], ["H", "2i", 0.0293, 0.3527, 0.768], ["H", "2i", 0.0498, 0.6533, 0.7812], ["H", "2i", 0.151, 0.8132, 0.0985], ["H", "2i", 0.1737, 0.1661, 0.2625], ["H", "2i", 0.1606, 0.863, 0.2707], ["H", "2i", 0.2275, 0.3246, 0.3976], ["H", "2i", 0.2776, 0.3513, 0.5386], ["H", "2i", 0.3309, 0.2445, 0.6925], ["H", "2i", 0.3373, 0.9468, 0.7272], ["H", "2i", 0.3241, 0.8483, 0.9572], ["H", "2i", 0.4494, 0.5452, 0.2341], ["H", "2i", 0.4903, 0.2487, 0.1981], ["B", "2i", 0.2528, 0.4336, 0.996], ["B", "2i", 0.2486, 0.9386, 0.4967], ["N", "2i", 0.2491, 0.1189, 0.4842], ["N", "2i", 0.2453, 0.6128, 0.0103], ["Cl", "2i", 0.1056, 0.1253, 0.0762], ["Cl", "2i", 0.1874, 0.6337, 0.4129], ["Cl", "2i", 0.3125, 0.6705, 0.619], ["Cl", "2i", 0.4221, 0.1728, 0.8714]], "relaxed_in": "r²SCAN+rVV10", "starting_structure": "a measured one from the Crystallography Open Database"}, "ground_state": {"method": "r²SCAN+rVV10", "program": "dft", "energy_above_hull_meV_per_atom": 320, "magnetic_order": "none"}, "notes_on_the_results": {"notes": ["Without the coupling, neither edge is a threefold level that lies clear of the other bands, so no split-off energy is given.", "The remaining notes are on the crystal's structure and ground state.", "Its volume ends 5% smaller than in the measured structure from which it began. The calculation leaves out thermal and zero-point expansion."]}, "run_times": {"this_property": ["r²SCAN single point, 2 runs (72 atoms): 8 s (18 k-points) and 22 s (60 k-points) on 16 vCPUs (AMD EPYC).", "r²SCAN single point with band energies, 2 runs (72 atoms, 18 k-points): 23 s (bands at 42 k-points) and 31 s (bands at 58 k-points) on 16 vCPUs (AMD EPYC).", "r²SCAN+SOC single point with band energies (72 atoms, 18 k-points, with a search for the band edges over many further k-points): 33 s on 16 vCPUs (AMD EPYC).", "Together these used 31 vCPU-minutes."]}}